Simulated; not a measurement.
{"material": "monolayer HfSe₂ on Al(111)", "family": "contacts to monolayer semiconductors", "design": {"channel": "HfSe2", "contact": "Al", "face": null}, "system": "monolayer HfSe₂ on Al(111)", "channel": "HfSe₂", "contact": "Al", "contact_structure": "fcc", "contact_face": "(111)", "method": "One unstrained sheet on a slab of the contact, relaxed in r²SCAN+rVV10 by our DFT code, with 0.1 eV of Gaussian smearing, from a structure that the learned potential PET-MAD had chosen and relaxed. The Fermi level and the electrostatic potential are from r²SCAN+rVV10 single points in our DFT code. The work of separation is from r²SCAN+rVV10 single points on the whole and its two parts, in our DFT code. The free sheet's HSE06 band edges, from our DFT code, with corrections for spin–orbit coupling and the k-mesh from r²SCAN+rVV10 in VASP 6.6.1 (our patched build), are placed by the electrostatic potential at the sheet's innermost atoms. The values are the cells' weighted mean. The sheet can shift the work function even of this contact's underside, so that is taken from a single point on each bare slab, with the contact's atoms left in place, in r²SCAN+rVV10 in our DFT code. The change in the vacuum level is counted from that bare underside too, so it includes any change that the sheet makes by moving the contact's top atoms.", "check_against_measurements": {"summary": "Against published spectra of 18 monolayers on clean conductors (such as those of Bruix et al.), hole barriers were 0.20 eV off (root mean square, and 0.64 at worst), and the change from one channel to another 0.13 eV off, while three monolayer transistors' electron barriers (Xing et al. and Liu et al.) were 0.16 to 0.63 eV under the calculated ones. The change from one contact to another is much less sure: in those spectra it was 0.23 eV off, no better than predicting no change (0.20), and in devices, mostly of thicker flakes that were calculated as one sheet, it was 0.34 eV off against 0.42, a gain that rests on one laboratory's series, with only 5 of 14 large calculated changes measured at half their size or more. One more measured contact gave no result, as its relaxation didn't settle. A later comparison, with one spectrum each of MoSSe, WSSe, PtTe₂, phosphorene, arsenene and PbI₂ (such as that of Sakano et al.), was worse: their hole barriers were 0.38 eV off (0.73 for phosphorene), and a change of channel 0.41 eV, against 0.73 for predicting none. Beyond those, only the dichalcogenides of Mo and W, PtSe₂, InSe and GaSe were compared. The other properties, the metallic compounds and most of the other contacts weren't.", "properties": {"electron barrier": {"bar": "missed, with an error of 0.23 eV in a change of contact in spectra, against 0.20 for predicting no change, though it met the bar in devices and, over all the spectra, for a change of channel", "least_change_taken_as_resolved": "0.45 eV"}, "hole barrier": {"bar": "missed, with an error of 0.23 eV in a change of contact in spectra, against 0.20 for predicting no change, though it met the bar in devices and, over all the spectra, for a change of channel", "least_change_taken_as_resolved": "0.45 eV"}}, "failed": {"a barrier's change between two contacts, against spectra": "an error in a change of 0.23 eV, against a bar of 0.40 and 0.20 for predicting no change, though it beat that against devices"}}, "limits": "This is an ideal, clean and static contact to an undoped sheet, unlike a metal that is evaporated straight onto one. The free sheet's edges are moved rigidly, which leaves out the contact's screening of the gap and the mixing of their states. Barriers read from transistors can be far lower. Only pure Fe, Co and Ni have spin, and no charge density wave is looked for, though a contact's free top layer can relax into one. A thin slab's work function and the change in its vacuum level swing with its thickness, and the sheet can settle differently on each slab. Here the two slabs' changes are 0.02 eV apart (0.4% of the work function).", "definitions": "The electron barrier is the sheet's conduction edge less the Fermi level, and the hole barrier the Fermi level less its valence edge. The spacing is between the two facing planes of atoms. The work of separation parts the two without letting either relax.", "free_sheet": {"structure": "1T", "lattice_A": [3.754, 3.754], "ionisation_energy_eV": 5.908, "electron_affinity_eV": 4.772}, "values": {"electron_barrier_eV": null, "hole_barrier_eV": null, "work_function_of_slab_underside_eV": 4.134, "vacuum_level_change_on_adding_sheet_eV": 0.738, "rigid_work_of_separation_J_per_m2": 0.48, "spacing_between_outer_planes_A": 2.963}, "cells": [{"contact_thickness": "4 planes", "contact_strains": [0.0063, 0.0063], "area_A2": 48.83, "weight": 0.5, "values": {"electron_barrier_eV": null, "hole_barrier_eV": null, "work_function_of_slab_underside_eV": 4.086, "vacuum_level_change_on_adding_sheet_eV": 0.731, "rigid_work_of_separation_J_per_m2": 0.532, "spacing_between_outer_planes_A": 2.88}, "largest_force_eV_per_A": 0.01, "structure_from_learned_potential": {"cell_A": [[7.509, 0.0, 0.0], [-3.754, 6.503, 0.0], [0.0, 0.0, 26.966]], "symbols": ["Hf", "Se", "Se", "Hf", "Se", "Se", "Hf", "Se", "Se", "Hf", "Se", "Se", "Al", "Al", "Al", "Al", "Al", "Al", "Al", "Al", "Al", "Al", "Al", "Al", "Al", "Al", "Al", "Al", "Al", "Al", "Al", "Al", "Al", "Al", "Al", "Al", "Al", "Al", "Al", "Al"], "positions_A": [[2.42, 6.01, 18.424], [2.45, 8.189, 19.948], [4.279, 7.074, 16.799], [0.561, 9.266, 18.424], [0.554, 11.438, 19.966], [2.419, 10.386, 16.798], [6.183, 6.026, 18.417], [6.171, 8.199, 19.945], [8.064, 7.101, 16.827], [4.306, 9.27, 18.37], [4.299, 11.418, 19.947], [6.221, 10.342, 16.799], [0.012, 0.015, 14.066], [2.685, 0.928, 13.869], [0.533, 2.787, 13.827], [-1.608, 4.632, 14.051], [5.357, 1.857, 13.875], [3.198, 3.724, 14.067], [1.073, 5.58, 13.874], [2.682, 5.264, 11.606], [-2.145, 6.193, 11.606], [-0.536, 1.548, 11.606], [4.827, 3.406, 11.606], [4.291, 0.619, 11.606], [2.145, 2.477, 11.606], [0.0, 4.335, 11.606], [1.609, 4.026, 9.314], [4.291, 4.955, 9.314], [5.9, 0.31, 9.314], [3.754, 2.168, 9.314], [-0.536, 5.884, 9.314], [1.073, 1.239, 9.314], [-1.073, 3.097, 9.314], [0.536, 2.787, 7.0], [3.218, 3.716, 7.0], [1.073, 5.574, 7.0], [2.682, 0.929, 7.0], [-1.609, 4.645, 7.0], [0.0, 0.0, 7.0], [5.364, 1.858, 7.0]]}, "structure_after_dft": {"cell_A": [[7.509, 0.0, 0.0], [-3.754, 6.503, 0.0], [0.0, 0.0, 26.966]], "symbols": ["Hf", "Se", "Se", "Hf", "Se", "Se", "Hf", "Se", "Se", "Hf", "Se", "Se", "Al", "Al", "Al", "Al", "Al", "Al", "Al", "Al", "Al", "Al", "Al", "Al", "Al", "Al", "Al", "Al", "Al", "Al", "Al", "Al", "Al", "Al", "Al", "Al", "Al", "Al", "Al", "Al"], "positions_A": [[2.425, 6.016, 18.39], [2.449, 8.194, 19.906], [4.286, 7.074, 16.762], [0.558, 9.268, 18.39], [0.552, 11.437, 19.927], [2.414, 10.385, 16.761], [6.184, 6.023, 18.389], [6.168, 8.199, 19.904], [8.061, 7.102, 16.796], [4.306, 9.271, 18.332], [4.303, 11.418, 19.906], [6.219, 10.352, 16.761], [0.01, 0.008, 13.969], [2.685, 0.929, 13.842], [0.536, 2.787, 13.8], [-1.609, 4.634, 13.96], [5.361, 1.856, 13.844], [3.206, 3.721, 13.971], [1.072, 5.577, 13.845], [2.682, 5.264, 11.563], [-2.145, 6.193, 11.563], [-0.536, 1.548, 11.563], [4.827, 3.406, 11.563], [4.291, 0.619, 11.563], [2.145, 2.477, 11.563], [0.0, 4.335, 11.563], [1.609, 4.026, 9.375], [4.291, 4.955, 9.375], [5.9, 0.31, 9.375], [3.754, 2.168, 9.375], [-0.536, 5.884, 9.375], [1.073, 1.239, 9.375], [-1.073, 3.097, 9.375], [0.536, 2.787, 7.082], [3.218, 3.716, 7.082], [1.073, 5.574, 7.082], [2.682, 0.929, 7.082], [-1.609, 4.645, 7.082], [0.0, 0.0, 7.082], [5.364, 1.858, 7.082]]}}, {"contact_thickness": "5 planes", "contact_strains": [0.0063, 0.0063], "area_A2": 48.83, "weight": 0.5, "values": {"electron_barrier_eV": null, "hole_barrier_eV": null, "work_function_of_slab_underside_eV": 4.182, "vacuum_level_change_on_adding_sheet_eV": 0.746, "rigid_work_of_separation_J_per_m2": 0.428, "spacing_between_outer_planes_A": 3.046}, "largest_force_eV_per_A": 0.007, "structure_from_learned_potential": {"cell_A": [[7.509, 0.0, 0.0], [-3.754, 6.503, 0.0], [0.0, 0.0, 29.275]], "symbols": ["Hf", "Se", "Se", "Hf", "Se", "Se", "Hf", "Se", "Se", "Hf", "Se", "Se", "Al", "Al", "Al", "Al", "Al", "Al", "Al", "Al", "Al", "Al", "Al", "Al", "Al", "Al", "Al", "Al", "Al", "Al", "Al", "Al", "Al", "Al", "Al", "Al", "Al", "Al", "Al", "Al", "Al", "Al", "Al", "Al", "Al", "Al", "Al"], "positions_A": [[2.143, 4.631, 20.732], [2.134, 6.803, 22.275], [4.0, 5.755, 19.106], [0.246, 7.879, 20.732], [0.28, 10.058, 22.254], [2.107, 8.939, 19.107], [5.888, 4.636, 20.674], [5.88, 6.781, 22.256], [7.803, 5.709, 19.107], [4.009, 7.896, 20.73], [3.997, 10.071, 22.254], [5.889, 8.97, 19.138], [-0.001, -0.013, 16.36], [2.677, 0.933, 16.17], [0.535, 2.788, 16.167], [-1.613, 4.644, 16.126], [5.371, 1.872, 16.369], [3.21, 3.716, 16.169], [1.052, 5.583, 16.365], [2.682, 5.264, 13.907], [-2.145, 6.193, 13.907], [-0.536, 1.548, 13.907], [4.827, 3.406, 13.907], [4.291, 0.619, 13.907], [2.145, 2.477, 13.907], [0.0, 4.335, 13.907], [1.609, 4.026, 11.611], [4.291, 4.955, 11.611], [5.9, 0.31, 11.611], [3.754, 2.168, 11.611], [-0.536, 5.884, 11.611], [1.073, 1.239, 11.611], [-1.073, 3.097, 11.611], [0.536, 2.787, 9.316], [3.218, 3.716, 9.316], [1.073, 5.574, 9.316], [2.682, 0.929, 9.316], [-1.609, 4.645, 9.316], [0.0, 0.0, 9.316], [5.364, 1.858, 9.316], [-0.536, 1.548, 7.0], [2.145, 2.477, 7.0], [0.0, 4.335, 7.0], [-2.145, 6.193, 7.0], [4.827, 3.406, 7.0], [2.682, 5.264, 7.0], [4.291, 0.619, 7.0]]}, "structure_after_dft": {"cell_A": [[7.509, 0.0, 0.0], [-3.754, 6.503, 0.0], [0.0, 0.0, 29.275]], "symbols": ["Hf", "Se", "Se", "Hf", "Se", "Se", "Hf", "Se", "Se", "Hf", "Se", "Se", "Al", "Al", "Al", "Al", "Al", "Al", "Al", "Al", "Al", "Al", "Al", "Al", "Al", "Al", "Al", "Al", "Al", "Al", "Al", "Al", "Al", "Al", "Al", "Al", "Al", "Al", "Al", "Al", "Al", "Al", "Al", "Al", "Al", "Al", "Al"], "positions_A": [[2.138, 4.634, 20.814], [2.136, 6.803, 22.361], [3.998, 5.742, 19.203], [0.256, 7.886, 20.814], [0.274, 10.062, 22.34], [2.123, 8.946, 19.202], [5.89, 4.635, 20.762], [5.889, 6.786, 22.34], [7.794, 5.721, 19.203], [4.013, 7.889, 20.814], [3.999, 10.064, 22.34], [5.89, 8.971, 19.234], [0.003, -0.006, 16.214], [2.678, 0.93, 16.132], [0.54, 2.79, 16.133], [-1.609, 4.645, 16.105], [5.368, 1.864, 16.217], [3.22, 3.712, 16.131], [1.066, 5.574, 16.214], [2.682, 5.264, 13.856], [-2.145, 6.193, 13.856], [-0.536, 1.548, 13.856], [4.827, 3.406, 13.856], [4.291, 0.619, 13.856], [2.145, 2.477, 13.856], [0.0, 4.335, 13.856], [1.609, 4.026, 11.582], [4.291, 4.955, 11.582], [5.9, 0.31, 11.582], [3.754, 2.168, 11.582], [-0.536, 5.884, 11.582], [1.073, 1.239, 11.582], [-1.073, 3.097, 11.582], [0.536, 2.787, 9.31], [3.218, 3.716, 9.31], [1.073, 5.574, 9.31], [2.682, 0.929, 9.31], [-1.609, 4.645, 9.31], [0.0, 0.0, 9.31], [5.364, 1.858, 9.31], [-0.536, 1.548, 7.01], [2.145, 2.477, 7.01], [0.0, 4.335, 7.01], [-2.145, 6.193, 7.01], [4.827, 3.406, 7.01], [2.682, 5.264, 7.01], [4.291, 0.619, 7.01]]}}], "notes_on_the_results": {"why_null": "Values of electron_barrier_eV and hole_barrier_eV that aren't known to be sound are left out."}, "run_times": ["starting structure from the learned potential PET-MAD, 2 runs (40 to 47 atoms): 45 to 51 s each on 16 vCPUs (AMD EPYC).", "r²SCAN+rVV10 relaxation in our DFT code, 2 runs (40 to 47 atoms): 153 to 162 s each on 16 vCPUs (AMD EPYC, Intel Xeon).", "r²SCAN+rVV10 single point in our DFT code, 2 runs (40 to 47 atoms): 57 to 77 s each on 16 vCPUs (AMD EPYC).", "r²SCAN+rVV10 single points on the whole and its two parts in our DFT code, 2 runs (40 to 47 atoms): 50 to 78 s each on 16 vCPUs (AMD EPYC).", "single point in r²SCAN+rVV10, in our DFT code, 2 runs (28 to 35 atoms): 17 to 76 s each on 8 vCPUs (AMD EPYC, Intel Xeon)."]}